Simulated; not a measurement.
{"formula": "Ta2Zn3Ge", "space_group": "P6_3/mmc", "property": "electric field gradients and quadrupole couplings", "method": {"name": "r²SCAN", "program": "dft", "known_error": "In our tests on 74 crystals, 83 quadrupole couplings of various elements lay typically 10% from the measured ones, and within 25% four times in five, though small ones can be far off."}, "notes": ["The gradients are for atoms at rest. Vzz is the tensor's principal value of largest size. A coupling is the size of eQVzz/h, for the isotope's tabulated quadrupole moment Q (Stone, IAEA, INDC(NDS)-0833, 2021).", "Spin–orbit coupling is left out, which can move the gradients at and beside Ta. In our tests it moved some heavy elements' by next to nothing, and Bi's in Bi₂Se₃ by over half."], "caution": "Some of these results are doubtful; see the notes after them.", "structure": {"cell": {"a": 4.91, "c": 8.437}, "sites": [["Ta", "4f", "1/3", "2/3", 0.0624], ["Zn", "6h", 0.8276, 0.6552, 0.25], ["Ge", "2a", 0, 0, 0]], "relaxed_in": "r²SCAN", "starting_structure": "a calculated one from the Alexandria database"}, "values": {"sites": {"Ta": {"Vzz_1e21_V_per_m2": 2.33, "asymmetry": 0.0, "isotope": "181Ta", "quadrupole_coupling_size_MHz": 178, "highest_NQR_line_MHz": 38.2}, "Zn": {"Vzz_1e21_V_per_m2": -2.9, "asymmetry": 0.67, "Vzz_axis": "at right angles to c", "isotope": "67Zn", "quadrupole_coupling_size_MHz": 8.55, "highest_NQR_line_MHz": 2.39}, "Ge": {"Vzz_1e21_V_per_m2": 8.55, "asymmetry": 0.0, "isotope": "73Ge", "quadrupole_coupling_size_MHz": 40.5, "highest_NQR_line_MHz": 6.75}}}, "ground_state": {"method": "r²SCAN", "program": "dft", "energy_above_hull_meV_per_atom": 60, "magnetic_order": "none"}, "notes_on_the_results": {"notes": ["At Ta and Ge, a coarser mesh of k-points may change the gradient by up to a quarter, or by 0.04 × 10²¹ V/m² where it is small."]}, "run_times": {"this_property": ["r²SCAN single point with electric field gradients (12 atoms, 1,352 k-points): 16 s on 16 vCPUs (Intel Xeon).", "r²SCAN single point with electric field gradients (12 atoms, 600 k-points): 26 s on 4 vCPUs (Intel Xeon).", "Together these used 6.0 vCPU-minutes."]}}